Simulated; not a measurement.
{"formula": "BaAg2F4", "space_group": "I4_1/a", "property": "refractive index and optical absorption", "method": {"name": "r²SCAN by independent particles, moved to HSE06's gap, without excitons, local fields, phonons or spin–orbit coupling", "program": "dft", "known_error": "In our tests on 54 crystals with direct gaps over 1.2 eV, it missed the refractive index measured below the gap by 3% on average, while Abbe numbers were about a quarter too high, and absorption near the edge was often only half the measured."}, "notes": ["The onsets share the error of HSE06's gap. In our tests on 80 compounds of Cu or Ag, HSE06 missed the measured gap by 0.35 eV on average, and was usually too narrow.", "The remaining notes are on the crystal's structure and ground state.", "r²SCAN puts Cu's and Ag's filled d levels too high, so such a compound's gap is typically 1 to 2 eV too narrow, and can close."], "structure": {"origin_choice": 2, "cell": {"a": 6.485, "c": 11.709}, "sites": [["Ag", "8c", 0, 0, 0], ["Ba", "4b", 0, 0.25, 0.625], ["F", "16f", 0.1575, 0.0581, 0.8067]], "relaxed_in": "r²SCAN", "starting_structure": "a calculated one from the Alexandria database"}, "values": {"refractive_index_at_long_wavelengths": 1.68, "electronic_permittivity": 2.81, "refractive_index_at_589_nm": 1.7, "refractive_index_at_589_nm_by_polarisation": {"across c": 1.71, "along c": 1.68}, "birefringence_at_long_wavelengths": 0.03, "birefringence_at_589_nm": 0.03, "abbe_number": 35, "onset_of_direct_absorption_at_1_per_μm_eV": 3.87, "onset_above_band_gap_eV": 0.47, "onset_of_direct_absorption_at_10_per_μm_eV": 6.02, "direct_absorption_at_589_nm_per_μm": 0, "efficiency_of_an_ideal_solar_cell_0.5_μm_thick_by_direct_absorption_percent": 0.5}, "ground_state": {"method": "r²SCAN", "program": "dft", "energy_above_hull_meV_per_atom": 46, "magnetic_order": "none"}, "notes_on_the_results": {"notes": ["Every transition is moved up by 1.33 eV, which makes the least direct gap 3.40 eV, as in HSE06. That is also its band gap.", "The transition across r²SCAN's least direct gap, at Γ, is forbidden or nearly so: its Kane energy 2|p|²/m is under 0.01 eV. The first transition at that point whose mean Kane energy is 1 eV or more lies 2.84 eV higher.", "Direct absorption that is under 1 per μm, but can still matter in a thick piece, begins at the least direct gap of 3.40 eV.", "Some polarisation reaches 1 per μm at 3.66 eV, and at 4.13 eV all of them do, a spread of 0.48 eV. By axis, it is first reached at 4.13 eV across c and 3.66 eV along c.", "Up to 10 eV, the mean ε₂, smoothed, has peaks of 0.59 at 5.2 eV, 2.2 at 6.4 eV and 2.5 at 7.6 eV."]}, "run_times": {"this_property": ["HSE06 single point (14 atoms, 4×4×4 k-mesh): 19 s on 16 vCPUs (AMD EPYC).", "r²SCAN single point with independent-particle optics, 2 runs (14 atoms, 75 k-points): 13 s (1 k-point for the optics, 32 empty bands) and 2.8 min (60 empty bands) on 4 vCPUs (AMD EPYC).", "Together these used 17 vCPU-minutes."]}}